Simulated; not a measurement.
{"formula": "CsTlSnBr6", "space_group": "P312", "property": "refractive index and optical absorption", "method": {"name": "r²SCAN+rVV10 by independent particles, moved to HSE06's gap, without excitons, local fields, phonons or spin–orbit coupling", "program": "dft", "known_error": "In our tests on 54 crystals with direct gaps over 1.2 eV, it missed the refractive index measured below the gap by 3% on average, while Abbe numbers were about a quarter too high, and absorption near the edge was often only half the measured."}, "notes": ["If p, d or f levels of Tl form a band edge, spin–orbit coupling mixes them, which can brighten a weak or forbidden transition, though not one that parity forbids, and can shrink the spread between polarisations.", "The onsets share the error of HSE06's gap. In our tests on 31 oxides and halides of Zn, Cd, Ga, In, Ge, Sn or Sb, HSE06's gap was nearly always narrower than the measured one, by 0.55 eV on average.", "In our tests on five halides of Tl or Pb, HSE06's gap with the coupling was 0.4 to 1.0 eV narrower than the measured one.", "Coordinates of k are in the reciprocal axes of the conventional cell.", "The remaining notes are on the crystal's structure and ground state.", "Without spin–orbit coupling, the gap in r²SCAN+rVV10 of a halide of Tl or Pb is typically about 10% too narrow."], "caution": "Some of these results are doubtful; see the notes after them.", "values": {"refractive_index_at_long_wavelengths": 1.82, "electronic_permittivity": 3.32, "refractive_index_at_589_nm": 1.89, "refractive_index_at_589_nm_by_polarisation": {"across c": 1.91, "along c": 1.85}, "birefringence_at_long_wavelengths": 0.046, "birefringence_at_589_nm": 0.062, "abbe_number": 11, "onset_of_direct_absorption_at_1_per_μm_eV": 2.76, "onset_above_band_gap_eV": 0.18, "onset_of_direct_absorption_at_10_per_μm_eV": 2.84, "direct_absorption_at_589_nm_per_μm": 0, "efficiency_of_an_ideal_solar_cell_0.5_μm_thick_by_direct_absorption_percent": 5.0}, "structure": {"cell": {"a": 7.997, "c": 6.821}, "sites": [["Cs", "1a", 0, 0, 0], ["Tl", "1d", "1/3", "2/3", 0.5], ["Sn", "1f", "2/3", "1/3", 0.5], ["Br", "6l", 0.4051, 0.0617, 0.7241]], "relaxed_in": "r²SCAN+rVV10", "starting_structure": "a calculated one from the Alexandria database"}, "ground_state": {"method": "r²SCAN+rVV10", "program": "dft", "energy_above_hull_meV_per_atom": 123, "magnetic_order": "none"}, "notes_on_the_results": {"notes": ["Every transition is moved up by 0.59 eV, which makes the least direct gap 2.75 eV, as in HSE06. The band gap in HSE06 is 2.58 eV, and without phonons nothing is absorbed between the two.", "The transition across r²SCAN+rVV10's least direct gap, at a point near k = (0.33, 0.33, 0.34), is weak: its Kane energy 2|p|²/m is 0.12 eV, as a mean over polarisations (0.18 across c and 0.00 along c). The first transition at that point whose mean Kane energy is 1 eV or more lies 2.77 eV higher. But absorption is strong just above that gap, so the transition across the least direct gap doesn't describe the edge.", "Some polarisation reaches 1 per μm at 2.75 eV, but from 2.95 to 3.16 eV none does, and only at 3.23 eV do they all. By axis, it is first reached at 2.75 eV across c and 3.17 eV along c. In between, the strongest absorption falls back to 0.00 per μm, at 3.07 eV.", "Up to 10 eV, the mean ε₂, smoothed by 0.1 eV, has peaks of 0.65 at 2.9 eV, 0.85 at 3.9 eV, 10 at 6.1 eV and 4.2 at 8.1 eV.", "Sunlight (AM1.5G) offers 5.3 mA/cm² above the band gap of 2.58 eV, of which a film 500 nm thick on a mirror, with no reflection at its front, absorbs 2.4 by direct transitions. With only the radiative loss of a perfect absorber with that gap, a film's efficiency would be 5.0%.", "Spin–orbit coupling, which is left out, narrows the least direct gap by 0.06 eV, and may move the onsets by as much. The Abbe number would be lower, with the edge so near to blue light.", "A weaker band lies below the main absorption, and the onset at 1 per μm may be either's."]}, "run_times": {"this_property": ["HSE06 single point with band energies (9 atoms, 36 k-points, bands at 5 k-points): 37 s on 16 vCPUs (Intel Xeon).", "r²SCAN+rVV10 single point with independent-particle optics (9 atoms, 4×4×4 k-mesh, 102 bands, k·p interpolation between the k-points): 73 s on 4 vCPUs (Intel Xeon).", "r²SCAN+rVV10 single point with independent-particle optics (9 atoms, 4×4×4 k-mesh, 1 k-point for the optics, 21 empty bands): 48 s on 4 vCPUs (Intel Xeon).", "Together these used 18 vCPU-minutes."]}}